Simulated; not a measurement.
{"step": "Si3H8* → SiH3SiH2* + SiH3*", "covered_by": "CH2CHCH2*, 3 in the cell, or 2.9 a nm²", "face": "δ-Ni₂Si(100)", "about": "Part of a network of reactions for the thermal atomic layer deposition of Ni2Si on itself. The slab was cut from the crystal at rev-vdW-DF2's lattice (a = 5.016, b = 3.715, c = 7.040 Å), and is 6.9 Å thick, with its lowest 44% of atoms held and Ni outermost. In rev-vdW-DF2 it had the lowest surface energy, by only 1 to 3%, of 57 endings of 9 low-index faces that aren't polar, each in its smallest cell, at chemical potentials midway between those of the film's equilibria with its two neighbouring solids. In rev-vdW-DF2's tests of this slab with Cl, CO and an adatom, a finer k-mesh than the energies' moved an energy of adsorption by up to 0.007 eV (0.5%), a wider cell (where the site was the same) by 0.009 eV (0.7%), and more held layers by 0.07 eV (5.0%), where the percentages are of those energies' mean size. The film is taken to be this form of the crystal, though it may grow in another, or be amorphous.", "method": "Plane-wave PAW DFT in our DFT code. rev-vdW-DF2 made the structures and vibrations, from starts that learned potentials proposed, and r²SCAN+rVV10, optB88-vdW and RPBE are single points on those structures. optB88-vdW is close kin to rev-vdW-DF2, so their agreement shows little. RPBE has no dispersion, so it binds large fragments too weakly, to the slab and to each other. A star marks what is adsorbed. Energies are electronic, with no zero-point energy unless they say so. PET-MAD ran with D3 dispersion. The slab is Ni48Si24, with its lowest 32 atoms held, in a cell of 1.05 nm² by 25 Å, with a dipole correction. Its k-mesh is 2×2 shifted for structures and 3×3 for energies, which are extrapolated from a Gaussian smearing of 0.2 eV. Each energy had a search for lower electronic states. rev-vdW-DF2's also tested for a magnet, and the other methods have spin only where it found one. In a bond or a structure the slab's atoms are marked (s) and the layer's (l), and z is from the slab's highest atom under the layer alone. Atoms count as bonded within 1.22 times the sum of their covalent radii plus 0.1 Å, and hollows of different stacking aren't told apart. Wavenumbers are with the slab held still, so by the reduced mass the stretch of a bond to one of its atoms is too low, by up to about half where that atom is much the lighter. The layer is held still too, so the stretch of a heavy atom's bond to one of its light atoms can be several times too low. The layer's copies are spectators, and whatever the equation names is added to them. Every structure has that same count, which stay whole on the slab but are arranged anew, and its energy is taken against the layer alone, as its own search arranged it, which needn't be the lowest way. What is added can squeeze the spectators into the rest of a small cell, which can cost more than on a wide face at this coverage. Only a metal atom that is added, bare or in a complex, may bond to spectators, and not if one of its ligands is their like. Any other bond to one counts as another species, and so as another step. Whether such a layer would form, or last at a process's temperature, isn't tested here. Each reactant and product is at its lowest found, in a cell of its own with the whole layer. But Si3H8* was sought by landing the free molecule, so a lower form may lie behind a barrier. A path may pass through such a form, and the values still count from the given one.", "the_layer_alone_in_rev-vdW-DF2": {"copies_by_their_bonds": {"C to 1 Ni (×3)": 3}}, "search": "The learned potential PET-MAD began 18 scans and 40 guesses with the bonds half made, tried tops in 64 further arrangements of the spectators, and refined the lowest. DFT tried 3 of its lowest paths, and a lower one may exist. Moves between sites, of the spectators too, are taken to be faster than the step.", "known_errors": ["Against 15 barriers of small molecules on Ru, Rh, Ir and NiAl, derived from measurements (three are those of functionals that match molecular beams, one of them RPBE), the mean absolute error was 0.41 eV (46% of the mean size) in rev-vdW-DF2, 0.50 (55%) in r²SCAN+rVV10, 0.35 (39%) in optB88-vdW and 0.16 (18%) in RPBE. On average rev-vdW-DF2 put the 7 from the gas 0.56 eV (77%) too low, the 5 splittings on the surface 0.29 eV (31%) too low and the 3 recombinations 0.28 eV (22%) too high. In rev-vdW-DF2, 29 differences between them of over 0.2 eV (0.87 on average) were 58% off, and 86% had the right sign. So rev-vdW-DF2 missed our pass mark (0.2 eV and 25%, with differences under 50% off and 85% right in sign). RPBE met it. Trends between faces are barely tested. No measured case had a halogen, a precursor or a large ligand, or was on Mo or a silicide.", "That check is of clean faces. Among spectators only two values were checked, water's binding among O on Ru and CO's barrier to burning among O on Rh (with 0.44 of a layer, against the measured 0.5), and the mean absolute error was 0.18 eV (20% of the mean size) in rev-vdW-DF2, 0.33 (37%) in r²SCAN+rVV10, 0.18 (21%) in optB88-vdW and 0.27 (30%) in RPBE. These are too few for a pass.", "A lower arrangement may exist. A fragment that is no step's reactant has seldom had such a start.", "Of 161 random states and tops on covered faces, a search twice as long from another seed found one lower by over 0.1 eV for 29 (18%), by 1.12 eV at most, and only a higher one for 25. It found one for 1 of the 2 that had none.", "In 14 random cases with no spin in the narrower cells, VASP's r²SCAN+rVV10 gave the saddles' heights over their two ends within 0.008 eV of this program's on average (1.0% of their mean size), and 0.04 eV at worst."], "outcome": "The top is a saddle that was converged on DFT's forces, with a negative curvature along its mode. DFT relaxations from its two sides gave the structures before and after it. Those could stop at 0.05 eV/Å, so either may be a shelf and no true minimum.", "top_above_the_reactants_eV": {"covered": {"rev-vdW-DF2": 0.67, "r²SCAN+rVV10": 0.71, "optB88-vdW": 0.67, "RPBE": 0.72, "range": "0.05 eV, 7% of their mean size (0.04 eV without RPBE)"}}, "top_above_the_free_molecule_eV": {"covered": {"rev-vdW-DF2": -1.45, "r²SCAN+rVV10": -1.85, "optB88-vdW": -1.22, "RPBE": 0.42, "range": "2.27 eV, 184% of their mean size (0.63 eV without RPBE)", "signs": "differ, but only by RPBE's"}}, "top_above_the_products_eV": {"covered": {"rev-vdW-DF2": 1.45, "r²SCAN+rVV10": 1.6, "optB88-vdW": 1.38, "RPBE": 1.44, "range": "0.22 eV, 15% of their mean size (0.22 eV without RPBE)"}}, "reaction_energy_eV": {"clean": {"rev-vdW-DF2": -1.29, "r²SCAN+rVV10": -1.56, "optB88-vdW": -1.07, "RPBE": -1.13}}, "entrance": "PET-MAD pressed the molecule through the layer onto the slab and lifted it off in several ways, and DFT relaxed only the highest point of the lowest one or two, with the height of its centre held and springs that keep its bonds from stretching far, which can raise it. A point whose layer then moved by over 0.8 Å is passed over, so the easiest way in may be lower. It lay 4.9 Å from the slab, and at -0.28 eV against the free molecule in rev-vdW-DF2. So no clear barrier over the gas was seen, but the potential may hide one further in. The layer moved by up to 0.3 Å in that relaxation, so a point further in may lie higher.", "rates": {"about": "By transition-state theory, at kT/h over the highest in free energy of the top and the two sides, with no tunnelling, diffusion or count of equivalent paths. Where two fragments meet, a constant is per site, and is to be multiplied by both coverages. The adsorbate's atoms vibrate harmonically on a rigid slab, with imaginary modes and those under 50 cm⁻¹ raised to that, which understates the entropy of what is loosely bound. They leave out the layer's own vibrations and the entropy of its arrangements.", "°C": [200, 300, 400], "forward": {"rev-vdW-DF2_zero_point_change_to_the_top_eV": -0.04, "rev-vdW-DF2_prefactor_over_the_top_at_300_°C_per_s": "8.5e+12", "log10_rate_constant_per_s": {"rev-vdW-DF2": [6.2, 7.4, 8.3], "r²SCAN+rVV10": [5.7, 7.0, 7.9], "optB88-vdW": [6.2, 7.4, 8.3], "RPBE": [5.7, 7.0, 7.9], "range": [0.5, 0.4, 0.4], "range_without_RPBE": [0.5, 0.4, 0.4]}}, "backward": {"rev-vdW-DF2_zero_point_change_to_the_top_eV": -0.05, "rev-vdW-DF2_prefactor_over_the_top_at_300_°C_per_s": "8.9e+12", "log10_rate_constant_per_s": {"rev-vdW-DF2": [-2.0, 0.6, 2.5], "r²SCAN+rVV10": [-3.7, -0.7, 1.4], "optB88-vdW": [-1.3, 1.2, 3.0], "RPBE": [-2.0, 0.7, 2.5], "range": [2.4, 1.9, 1.6], "range_without_RPBE": [2.4, 1.9, 1.6]}}, "from_the_gas": {"about": "Of an ideal gas that is trapped at every collision, and then either leaves or takes this step, on 15 sites a nm². It assumes a free way to where the path begins, which may be a ready hole in the layer, so the real chance may be orders of magnitude lower.", "collisions_per_site_and_s_at_10_Pa": [8400.0, 7600.0, 7000.0], "log10_chance_per_collision_if_the_way_in_is_free": {"rev-vdW-DF2": [0.0, 0.0, 0.0], "r²SCAN+rVV10": [0.0, 0.0, 0.0], "optB88-vdW": [0.0, 0.0, 0.0], "RPBE": [-11.4, -10.7, -10.1], "range": [11.4, 10.7, 10.1], "range_without_RPBE": [0.0, 0.0, 0.0]}}}, "in_rev-vdW-DF2": {"apart": {"Si3H8*": "Si to 1 Ni; Si to 2 Ni (×2); H to 1 Ni (×3)", "SiH3SiH2*": "Si to 3 Ni and 1 Si; H to 1 Ni (×2); Si to 2 Ni", "SiH3*": "Si to 2 Ni; H to 1 Ni"}, "along_the_path": {"before": {"eV_against_the_top_on_the_structures_mesh": -0.65, "parting_Si1–Si5_Å": 2.82, "bonded": "Si to 1 Ni; Si to 2 Ni (×2); H to 1 Ni (×3)"}, "top": {"eV_against_the_top_on_the_structures_mesh": 0.0, "parting_Si1–Si5_Å": 3.51, "bonded": "Si to 1 Ni and 1 Si; Si to 2 Ni (×2); H to 1 Ni (×3)"}, "after": {"eV_against_the_top_on_the_structures_mesh": -0.36, "parting_Si1–Si5_Å": 3.65, "bonded": "Si to 1 Ni and 1 Si; H to 1 Ni (×4); Si to 2 Ni (×2)"}}, "at_the_top": {"bonds_to_the_slab_Å": {"Si1–Si(s)": [2.43], "Si1–Ni(s)": [2.45], "Si5–Ni(s)": [2.28, 2.34], "H6–Ni(s)": [1.62], "Si8–Ni(s)": [2.24, 2.38], "H10–Ni(s)": [1.56], "H11–Ni(s)": [1.56]}, "own_bonds_Å": {"Si1–H2": 1.49, "Si1–H3": 1.49, "Si1–H4": 1.52, "Si5–H6": 1.67, "Si5–H7": 1.51, "Si5–Si8": 2.35, "Si8–H9": 1.5, "Si8–H10": 1.76, "Si8–H11": 1.71}, "bader_charge_e": -0.08, "bader_charges_e": {"Si1": 1.76, "Si5": 1.18, "Si8": 1.45}, "work_function_eV": {"the_layer_alone": 4.24, "with_it": 4.25}, "wavenumbers_cm-1": "512i 131 147 180 189 216 275 282 293 325 352 415 459 468 496 606 621 653 676 768 857 930 951 1109 1116 1452 1632 1666 1946 2062 2076 2148 2158", "to_the_nearest_spectators_Å": ["H3–H(l) 1.81", "Si1–H(l) 2.72", "Si1–H(l) 2.87"], "structure_Å": "Si1 0.00 0.00 1.65; H2 0.40 -1.33 2.20; H3 -1.23 0.43 2.38; H4 1.07 0.92 2.23; Si5 1.81 3.00 1.55; H6 3.05 3.97 1.00; H7 2.41 2.58 2.87; Si8 -0.01 4.49 1.53; H9 -0.44 5.15 2.81; H10 -1.47 3.51 1.39; H11 0.83 5.85 0.94; Si(s) -0.36 -0.37 -0.73; Ni(s) 1.21 1.35 0.00; Ni(s) 2.96 3.15 -0.40; Ni(s) 0.30 5.65 -0.51; Ni(s) -1.39 3.85 -0.13; H(l) -2.62 1.08 1.43; H(l) 2.60 -0.41 2.34; H(l) -1.14 -2.62 1.83"}}, "notes": ["On the clean face's lowest proposed path DFT found no saddle, as it only falls towards the products, so there is no top to compare."], "doubts": ["Some of these results are doubtful; see the notes after them."], "notes_on_the_results": {"doubts": ["On PET-MAD 12 of 56 starts of Si3H8* broke up, so it may split where it reaches the slab, as most of those starts put it in a ready hole in the layer. Its state is only the lowest that stayed whole.", "On PET-MAD 71 of 112 starts of Si3H8* on the clean face broke up, so it may split as it lands. Its state is only the lowest that stayed whole."]}, "run_times": ["a search for a fragment's layers with the learned potential PET-MAD (152 atoms): 7,235 s on 16 vCPUs (AMD EPYC).", "anneals by molecular dynamics, and relaxations with a learned potential, and not DFT (96 atoms): 108 s on one shared H100.", "relaxations with a learned potential, and not DFT (96 atoms): 2 s on one shared H100.", "rev-vdW-DF2 relaxation of a slab in our DFT code, 5 runs (96 atoms): 134 to 373 s each on 16 vCPUs (AMD EPYC, Intel Xeon).", "rev-vdW-DF2 single point on a slab in our DFT code, with a search for lower electronic states, 3 runs (96 to 107 atoms): 38 to 431 s each on 16 vCPUs (AMD EPYC, Intel Xeon).", "a search for a fragment's poses with the learned potential PET-MAD (83 atoms): 1,081 s on 16 vCPUs (AMD EPYC).", "a search for a step's saddles with the learned potential PET-MAD, 2 runs (83 to 107 atoms): 1,404 to 3,163 s each on 16 vCPUs (Intel Xeon).", "a search for a fragment's poses among spectators with the learned potential PET-MAD (107 atoms): 1,103 s on 16 vCPUs (AMD EPYC).", "rev-vdW-DF2 search for a saddle and its ends in our DFT code, with the learned potential PET-MAD choosing the steps (107 atoms): 940 s on 16 vCPUs (AMD EPYC).", "r²SCAN+rVV10 single point on a slab in our DFT code, with a search for lower electronic states, 2 runs (96 to 107 atoms): 183 to 225 s each on 16 vCPUs (AMD EPYC).", "optB88-vdW single point on a slab in our DFT code, with a search for lower electronic states, 2 runs (96 to 107 atoms): 63 to 65 s each on 16 vCPUs (AMD EPYC).", "RPBE single point on a slab in our DFT code, with a search for lower electronic states, 2 runs (96 to 107 atoms): 40 to 63 s each on 16 vCPUs (AMD EPYC).", "rev-vdW-DF2 force constants of an adsorbate by finite differences in our DFT code, 2 runs (107 atoms): 1,292 to 1,403 s each on 16 vCPUs (Intel Xeon)."]}